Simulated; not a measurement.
{"material": "amorphous La₅₈Sr₄₂ oxide", "nominal_atomic_percent": {"La": 25.33, "O": 56.33, "Sr": 18.34}, "how_its_cells_were_made": "The learned potential PET-MAD-S 1.6 cooled 6 melts of about 103 atoms (starting temperature 3800 to 4400 K) at 84 to 290 K/ps, with its pressure corrected to DFT's, to 45% of their starting temperature, and then to 300 K in a few ps. VASP, in r²SCAN+rVV10 without spin, then relaxed each glass's atoms and volume at 0 K. Springs kept the hot anions from pairing. So fast a quench leaves more disorder than a real glass has, and the composition may really crystallise or unmix.", "cell": "Number 4 of 6. One cell's values scatter about the glass's.", "atoms_in_the_cell": {"La": 26, "O": 58, "Sr": 19}, "structure": {"method": "A learned potential's quench, last relaxed in r²SCAN+rVV10 by our DFT code.", "cubic_cell_side_angstrom": 12.472, "positions_angstrom": {"La": [[3.77, 9.16, 11.56], [6.07, 2.38, 4.83], [9.25, 1.81, 6.71], [3.34, 5.07, 6.59], [7.12, 5.75, 6.27], [9.22, 10.02, 0.39], [9.35, 1.04, 0.76], [11.3, 1.22, 9.9], [9.0, 11.09, 9.17], [6.23, 3.03, 1.06], [0.32, 2.38, 6.29], [0.17, 4.28, 9.48], [1.77, 7.29, 9.09], [11.91, 11.19, 6.69], [6.07, 10.97, 5.38], [2.71, 0.38, 11.89], [10.23, 7.68, 3.01], [2.37, 11.16, 8.72], [3.43, 9.0, 2.47], [5.03, 8.59, 7.76], [1.31, 7.98, 5.48], [8.52, 8.73, 6.31], [2.77, 5.42, 12.32], [5.59, 11.96, 1.89], [6.66, 6.6, 0.47], [3.11, 0.29, 5.59]], "O": [[1.57, 1.61, 4.42], [1.27, 0.19, 7.11], [4.33, 1.85, 6.65], [1.57, 9.63, 3.79], [3.32, 9.09, 9.32], [9.11, 6.87, 7.67], [2.42, 7.73, 0.38], [0.16, 8.21, 10.41], [9.48, 9.28, 10.54], [5.64, 7.86, 11.12], [7.33, 0.48, 6.02], [1.69, 3.65, 7.56], [11.8, 7.07, 4.7], [7.65, 4.89, 1.71], [2.93, 5.24, 9.84], [4.99, 4.85, 0.1], [2.26, 5.83, 4.69], [3.04, 7.29, 7.06], [11.16, 2.77, 7.99], [0.53, 5.19, 11.57], [10.83, 0.57, 5.5], [1.16, 2.06, 10.55], [3.82, 10.71, 0.87], [8.36, 8.16, 1.45], [4.5, 1.21, 0.73], [11.05, 6.04, 1.83], [8.17, 3.67, 5.81], [11.61, 11.55, 8.95], [5.83, 2.97, 9.26], [11.36, 9.33, 1.03], [8.18, 10.05, 4.43], [7.83, 5.56, 11.06], [5.25, 10.08, 3.35], [11.42, 3.64, 4.79], [8.71, 6.73, 4.6], [0.66, 9.26, 7.35], [4.96, 0.28, 4.09], [6.21, 8.3, 5.77], [10.16, 12.12, 11.44], [10.66, 2.85, 1.69], [4.25, 10.96, 6.91], [10.79, 3.2, 10.93], [7.79, 11.66, 1.24], [1.98, 4.21, 1.69], [1.13, 0.81, 1.19], [5.99, 6.48, 8.13], [7.23, 9.77, 8.17], [8.04, 2.54, 12.19], [5.25, 4.8, 5.33], [7.76, 1.86, 2.95], [1.87, 10.91, 11.04], [4.96, 7.31, 2.17], [3.77, 0.24, 9.65], [12.38, 6.17, 8.05], [10.03, 10.08, 7.32], [4.94, 3.12, 3.01], [10.69, 12.11, 2.35], [8.78, 1.0, 8.85]], "Sr": [[6.83, 8.22, 3.41], [9.12, 3.96, 3.41], [0.29, 11.01, 2.05], [2.9, 2.06, 2.46], [11.85, 1.52, 3.29], [0.31, 5.08, 3.36], [3.28, 2.55, 9.04], [7.79, 7.57, 9.72], [5.87, 0.78, 8.3], [8.18, 3.21, 9.99], [4.12, 5.29, 3.16], [8.89, 12.22, 3.86], [11.08, 8.18, 8.63], [9.62, 4.65, 0.16], [10.71, 5.53, 6.3], [12.03, 10.39, 11.07], [5.42, 5.2, 10.06], [12.42, 7.32, 0.12], [0.18, 3.0, 0.24]]}}, "density": {"method": "The volume that VASP's r²SCAN+rVV10 gave after the learned potential's quench.", "known_error": "It was 4% from the measured density (root mean square) in 45 oxide glasses and dense films.", "g_per_cm3": 5.31}, "thermal_conductivity": {"method": "Calculated by the harmonic theory of Allen and Feldman, in r²SCAN+rVV10 without spin, by our plane-wave PAW DFT code. That relaxed the cell's atoms again at its volume, to 0.003 eV/Å, and found its force constants by perturbation theory, at 500 eV and Γ. They were interpolated to 4×4×4 wavevectors, with the long-ranged forces of the Born charges. A mode's diffusivity sums its couplings to the others by the heat flux, and we gave that sum's delta function a Gaussian's standard deviation of 0.7 meV, which is four spacings of the lower half of the modes. The modes have Bose–Einstein statistics, and the structure is frozen at every temperature. Anharmonicity, the long free paths of sound waves, any electrons' heat and a film's interfaces are left out.", "known_error": "It usually reads low, and it failed its check on films. For about 55 bulk oxide glasses at room temperature, it gave a median 0.8 of the measured value, and 0.65 to 1.1 for eight in ten. About a quarter of those were measured as diffusivities, which we multiplied by our own heat capacities. For 19 oxide and nitride films the median was 0.8 too, but that range was 0.5 to 1.6, and it predicted the changes between one laboratory's films no better than assuming none. In–Zn and In–Ga–Zn oxides read 0.45 to 0.75, and no oxide of Hf or Zr could be checked. Other temperatures are nearly unchecked, and the cold values can be much lower still, as Si₃N₄'s was at 100 K.", "at_300_k_w_per_m_k": 0.673, "along_x_y_and_z_at_300_k_w_per_m_k": [0.681, 0.663, 0.674], "by_temperature_w_per_m_k": {"100 K": 0.433, "150 K": 0.543, "200 K": 0.608, "250 K": 0.648, "300 K": 0.673, "400 K": 0.701, "500 K": 0.715, "600 K": 0.724}}, "dielectric_response": {"method": "Perturbation theory in r²SCAN+rVV10 by our DFT code, on a shifted 2×2×2 mesh, with the ions' part from the harmonic modes at Γ. One soft mode can dominate that part in a cell.", "known_error": "These weren't themselves checked against measurements. In 356 oxide cells both constants were a median 2% above those of a method in VASP, whose static constant erred by about 25% against measured oxides. That one was 1.6 to 1.8 times too high for five of nine films with much La or Zr, and only 0.4 to 0.6 of the four highest measured constants, those of Nb₂O₅, SrTa₂O₆, LaLuO₃ and a bismuth borate.", "electronic_dielectric_constant": 3.8, "static_dielectric_constant": 21.3, "mean_born_charges_e": {"La": 3.88, "O": -2.52, "Sr": 2.39}}, "notes_on_the_results": {"remarks": ["3 of the 6 melts showed Bragg peaks at first, and ended amorphous only when cooled again, faster."]}, "run_times": ["r²SCAN+rVV10 relaxation, perturbation theory with a field and Allen–Feldman sums in our DFT code (103 atoms): 875 s on 16 vCPUs (AMD EPYC)."]}